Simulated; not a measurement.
{"formula": "FrAgPuSe3", "space_group": "Cmcm", "property": "refractive index and optical absorption", "method": {"name": "r²SCAN+rVV10 by independent particles, moved to HSE06's gap, without excitons, local fields, phonons or spin–orbit coupling", "program": "dft", "known_error": "We have no test on magnets, and in our tests on 54 other crystals with direct gaps over 1.2 eV, it missed the refractive index measured below the gap by 3% on average."}, "notes": ["Spin–orbit coupling, which is left out, splits a partly filled f shell, and may change the gap and this spectrum markedly.", "The onsets share the error of HSE06's gap. We have no test on such magnets, and in our tests on four magnetic dioxides of actinides HSE06 missed the measured gap by 0.3 eV on average.", "The remaining notes are on the crystal's structure and ground state.", "Nearly all the compounds of Fr from which the hull is built are copies of like elements' compounds, so a missing competing phase is likelier than usual.", "A partly filled 5f shell has several states in r²SCAN, and a calculation can end in one that is up to 0.1 eV per atom above the lowest, with another gap and another ranking of the magnetic orders.", "r²SCAN puts the filled 5f levels of plutonium too high and the empty ones too low, so the real gap may be much wider than r²SCAN's.", "r²SCAN+rVV10 can choose the wrong magnetic order, or give one to a crystal that really has none."], "caution": "Some of these results are doubtful; see the notes after them.", "values": {"refractive_index_at_long_wavelengths": 2.79, "electronic_permittivity": 7.76, "refractive_index_at_589_nm": 2.26, "refractive_index_at_589_nm_by_polarisation": {"along a": 2.68, "along b": 2.51, "along c": 1.89}, "birefringence_at_long_wavelengths": 0.686, "birefringence_at_589_nm": 0.796, "abbe_number": null, "onset_of_direct_absorption_at_1_per_μm_eV": 1.3, "onset_above_band_gap_eV": 0.33, "onset_of_direct_absorption_at_10_per_μm_eV": 1.53, "direct_absorption_at_589_nm_per_μm": 21, "efficiency_of_an_ideal_solar_cell_0.5_μm_thick_by_direct_absorption_percent": 22.2}, "structure": {"cell": {"a": 4.266, "b": 15.86, "c": 10.865}, "sites": [["Fr", "4c", 0, 0.2548, 0.25], ["Ag", "4c", 0, 0.5422, 0.25], ["Pu", "4a", 0, 0, 0], ["Se", "4c", 0, 0.943, 0.25], ["Se", "8f", 0, 0.3831, 0.5383]], "relaxed_in": "r²SCAN+rVV10", "starting_structure": "a guess, made by putting other elements into another crystal's structure, with its cell estimated from like compounds, by learned potentials and a fit to DFT's volumes"}, "ground_state": {"method": "r²SCAN+rVV10", "program": "dft", "energy_above_hull_meV_per_atom": 0, "magnetic_order": "antiferromagnetic", "kind_of_order_is_decided_in_this_method": false}, "notes_on_the_results": {"notes": ["Every transition is moved up by 0.72 eV, which makes the least direct gap 1.19 eV, as in HSE06. The band gap in HSE06 is 0.96 eV, and without phonons nothing is absorbed between the two.", "The transition across r²SCAN+rVV10's least direct gap is forbidden or nearly so: its Kane energy 2|p|²/m is under 0.01 eV. No transition at that point up to 3.0 eV higher has a mean Kane energy of 1 eV.", "Some polarisation reaches 1 per μm at 1.28 eV, and at 1.67 eV all of them do, a spread of 0.39 eV. By axis, it is first reached at 1.28 eV along a, 1.67 eV along b and 1.32 eV along c.", "Up to 8 eV, the mean ε₂, smoothed by 0.1 eV, has peaks of 8.8 at 1.8 eV, 2.4 at 2.7 eV and 6.7 at 5.9 eV.", "Light of 589 nm lies above the direct gap, so the index there is the real part of a complex one, which we haven't tested and which can change fast with the wavelength. The mean index doesn't rise from 656 nm to 486, where it is 2.45 and 2.26, so it has no Abbe number.", "Sunlight (AM1.5G) offers 50.3 mA/cm² above the band gap of 0.96 eV, of which a film 500 nm thick on a mirror, with no reflection at its front, absorbs 36.2 by direct transitions. With only the radiative loss of a perfect absorber with that gap, a film's efficiency would be 22.2%. That is as uncertain as the absorption near the edge.", "The shift exceeds the gap that it corrects, so the strength of the absorption near the edge is uncertain. Where that absorption is strong, the index is uncertain too, even at long wavelengths. In a magnet one shift for all transitions is crude, and those within an ion's own shell, which colour many such crystals, are missing. With Pu, spin–orbit coupling could lower the edge by anything from almost nothing to about 1.2 eV, and no value from this spectrum is corrected for that. If p, d or f levels of Pu form a band edge, spin–orbit coupling mixes them, which can brighten a weak or forbidden transition, though not one that parity forbids, and can shrink the spread between polarisations. r²SCAN+rVV10 misplaces the f levels of Pu, so the transitions from or to them are unreliable.", "The remaining notes are on the crystal's structure and ground state.", "The ground state's moments on plutonium are the spins alone, without the orbital moments that spin–orbit coupling brings. The real moments on plutonium, and their order, may be quite different, or they may vanish.", "The magnetic order is undecided, since the lowest states are too close to rank with confidence.", "The ground state's band edges weren't searched for again with spin–orbit coupling, so its gap with that may be too wide."]}, "run_times": {"this_property": ["HSE06 single point with band energies, 2 runs (24 atoms, 6 k-points, bands at 3 k-points, spin-polarised): 17 to 20 min each on 32 vCPUs (Intel Xeon).", "PBEsol+U single point, 2 runs (24 atoms, 6 k-points, spin-polarised): 97 s to 5.0 min each on 4 vCPUs (Intel Xeon).", "PBEsol+U search for the lowest filling of the orbitals (24 atoms, 6 k-points, spin-polarised, light settings): 70 s on 16 vCPUs (AMD EPYC).", "r²SCAN+rVV10 single point with independent-particle optics, 2 runs (24 atoms, 60 k-points, spin-polarised): 3.5 min (1 k-point for the optics, 80 empty bands) and 72 min (176 empty bands, k·p interpolation between the k-points) on 16 vCPUs (Intel Xeon).", "Together these used 40 vCPU-hours."]}}